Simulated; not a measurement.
{"material": "amorphous SiO₂/largely crystalline HfO₂ with an oxide layer of 75% Pb and 25% Cs", "family": "dipole layers between amorphous silica and largely crystalline hafnia", "design": {"dopant": "Cs", "codopant": "Pb", "share": 75}, "added_cations_1e14_per_cm2": {"Cs": 1.81, "Pb": 5.44}, "method": "Learned potentials made this structure. NEP89 quenched the two films, and PET-MAD relaxed them, and then, with every mass set to 25 u, melted the middle of the stack at 5000 K, held it at 3200 K for 4.5 ps, cooled it to 1400 K in 9 ps and then to 100 K, and relaxed it. r²SCAN at 500 eV (PAW, Γ point, dipole correction) then relaxed it for up to 12 steps, towards 0.12 eV/Å. Atoms tagged 0 stayed where the potentials put them, and those tagged 2 moved as one body. The undoped stacks' and crystalline oxides' values were calculated beforehand in the DFT code, with the same PAW files. A threshold shift is the vacuum step of a blank, which is the same stack with a layer of HfO₂, less this stack's.", "check_against_measurements": "This method missed its check: for six elements, differences between mean shifts were 0.32 V off, where 0.25 was allowed and predicting no change gives 0.44. That supports a large change's direction, and not its size. The other quantities are unchecked. No measured shift was compared for Cs. No measured shift was compared for Pb.", "limits": "There is no silicon channel, gate metal or fixed charge, and the layer was put at the interface by hand. The potentials have no explicit long-range electrostatics. PET-MAD's energies favour large dipoles more than r²SCAN's do, so it probably exaggerates differences between layers. The slab's free faces can set its gap. The melt's height is fixed by an assumed volume for each oxide, which the added thickness mostly repeats.", "note": "This is one small glass. Its step scatters from glass to glass by 0.6 to 1.2 V, depending on the layer, so only the mean of many is a prediction. A state's shares are as the DFT code divides it among the atoms, and another division would give other shares.", "zero_of_the_shifts": "The blank only adds HfO₂ to HfO₂, which should shift nothing, yet its vacuum step lies 0.26 ± 0.05 V from that of the stack with no layer, for an unknown cause. So the zero of these shifts is unsure by about that much, and those from the blank were mostly more negative than the measured ones.", "threshold_shift_of_all_cells_V": {"mean": -1.32, "standard_error": 0.08, "cells": 127, "mean_from_the_stack_with_no_layer": -1.052}, "r2SCAN": {"vacuum_step_hafnia_less_silica_eV": -0.151, "slab_gap_eV": 3.006, "highest_filled_state_shares": {"O": 0.93, "Si": 0.0, "Hf": 0.05, "Pb": 0.02, "Cs": 0.0}, "lowest_empty_state_shares": {"O": 0.34, "Si": 0.01, "Hf": 0.03, "Pb": 0.62, "Cs": 0.0}, "threshold_shift_V": -1.776, "largest_force_left_eV_per_angstrom": 0.116, "dopants": {"Cs": {"effective_coordination_number": 5.68, "oxygen_bond_angstrom": 3.078, "share_of_its_oxygens_on_Si": 0.36, "share_of_its_oxygens_on_Hf": 0.73}, "Pb": {"effective_coordination_number": 3.3, "oxygen_bond_angstrom": 2.311, "share_of_its_oxygens_on_Si": 0.16, "share_of_its_oxygens_on_Hf": 0.84}}, "Si_O_Si_bridges": 46, "oxygens_on_one_Si": 4, "O_O_bonds": 0}, "structure_from_the_learned_potentials": {"cell_angstrom": [10.5, 10.5, 30.0], "elements": "O O O O Si O O Si Si Si O O Si O O O O Si Si O O O O O Si Si O Si O O O O O Si Si Si O Si Si Si Si O O O O O O Si O O O O O O O O O O Si Si Si O O Si O O Si O O O Si O O O O O Hf O O Hf O O O O Hf O O O O O O O Hf O Hf O Hf O O Hf O O Hf Hf Hf Hf O Hf Hf O O Hf O O Hf O O O O O O Hf Hf O Hf O O O O O Hf Hf Hf O O Hf O Hf O O Hf O O O O O O Pb Cs O Cs Pb Pb Pb Pb O Pb O O", "tags": "101101000001100010010001011001010111111110001101100101011110111010010001211112222122122111112211122211121112211212122121211121121212222212211222111111111111111", "positions_angstrom": [[2.54, 6.828, 10.341], [8.428, 9.501, 7.568], [1.227, 2.562, 9.771], [2.709, 4.509, 14.557], [6.46, 1.243, 6.092], [7.18, 6.57, 11.82], [7.334, 5.438, 5.809], [0.918, 10.482, 6.606], [5.293, 10.36, 8.337], [8.407, 6.592, 6.267], [3.147, 2.494, 6.175], [9.146, 5.044, 12.63], [6.511, 7.872, 11.123], [2.041, 4.934, 6.145], [6.105, 4.55, 8.059], [6.341, 0.931, 7.684], [5.18, 10.397, 9.934], [0.314, 2.493, 8.419], [7.405, 8.448, 8.264], [1.828, 10.031, 10.272], [0.814, 1.424, 7.329], [8.409, 8.034, 5.437], [5.873, 8.886, 7.875], [4.562, 5.077, 10.357], [0.693, 5.272, 7.013], [5.207, 10.383, 11.549], [5.62, 1.404, 12.063], [3.574, 0.929, 6.22], [9.287, 2.164, 8.812], [5.374, 2.751, 9.81], [3.861, 0.274, 7.696], [3.761, 10.029, 12.135], [2.281, 0.068, 5.708], [0.582, 9.461, 9.408], [2.576, 5.97, 13.862], [0.196, 5.133, 12.227], [6.849, 4.892, 13.888], [1.052, 6.618, 9.773], [9.071, 1.236, 10.106], [7.509, 5.086, 12.48], [2.144, 10.198, 11.893], [7.872, 6.982, 7.759], [10.147, 10.115, 5.658], [5.003, 0.852, 5.422], [6.311, 9.247, 12.035], [0.207, 7.976, 9.887], [0.218, 3.897, 7.678], [6.409, 2.398, 11.004], [1.977, 1.392, 12.077], [9.927, 5.966, 6.242], [1.153, 6.205, 8.241], [4.984, 7.54, 10.731], [7.592, 0.254, 5.432], [1.232, 9.436, 12.882], [3.555, 4.084, 8.186], [7.533, 1.318, 10.504], [3.647, 6.126, 12.621], [7.08, 3.772, 11.545], [0.906, 2.363, 11.352], [6.264, 4.364, 6.427], [3.907, 6.382, 11.043], [9.732, 10.301, 9.802], [0.263, 5.534, 10.664], [4.898, 4.13, 9.099], [9.884, 1.785, 11.423], [6.743, 2.852, 5.977], [3.355, 4.049, 6.56], [0.941, 3.675, 12.292], [0.94, 9.397, 7.81], [4.732, 4.597, 5.872], [8.635, 9.6, 5.959], [7.44, 8.354, 9.887], [4.65, 9.434, 22.763], [6.456, 7.695, 20.27], [7.381, 3.446, 16.406], [2.824, 6.752, 17.975], [9.889, 6.033, 20.421], [7.419, 0.688, 24.522], [2.121, 9.432, 22.556], [0.879, 2.434, 24.145], [7.419, 7.69, 24.534], [0.324, 10.384, 18.047], [7.419, 4.183, 24.528], [4.976, 4.188, 24.571], [8.882, 0.422, 17.66], [4.976, 7.682, 24.573], [4.655, 2.436, 22.758], [1.157, 6.866, 20.051], [6.041, 0.485, 20.826], [5.504, 3.371, 20.548], [3.078, 4.328, 20.714], [5.154, 9.205, 18.554], [6.124, 2.435, 24.151], [9.898, 9.434, 22.765], [2.0, 0.889, 17.663], [7.459, 3.788, 19.231], [7.089, 1.987, 20.282], [4.977, 0.687, 24.573], [7.37, 5.943, 22.573], [6.123, 9.434, 24.154], [1.754, 2.074, 16.107], [3.893, 1.689, 18.312], [10.25, 2.76, 19.853], [0.874, 5.935, 24.147], [3.642, 2.379, 20.2], [3.578, 7.951, 16.662], [9.54, 2.394, 18.078], [3.536, 7.684, 23.042], [6.119, 5.935, 24.154], [1.619, 2.161, 19.401], [10.408, 4.669, 18.871], [8.783, 7.686, 23.056], [5.471, 7.627, 16.531], [7.369, 9.436, 22.569], [6.505, 5.261, 20.307], [4.653, 5.936, 22.754], [10.231, 4.188, 24.576], [7.545, 6.126, 16.887], [2.172, 7.688, 24.52], [3.687, 7.815, 20.91], [9.899, 5.938, 22.761], [3.091, 6.198, 19.907], [5.242, 9.22, 20.556], [3.488, 0.576, 20.954], [3.539, 4.186, 23.039], [5.078, 5.817, 19.156], [2.926, 9.83, 16.822], [2.126, 2.437, 22.556], [9.29, 7.807, 21.015], [2.172, 4.181, 24.514], [8.566, 4.529, 17.668], [3.541, 0.685, 23.04], [8.787, 4.187, 23.054], [10.232, 0.686, 24.574], [9.902, 2.438, 22.762], [0.878, 9.432, 24.146], [9.021, 1.282, 20.616], [8.789, 0.686, 23.051], [2.172, 0.682, 24.51], [1.048, 6.09, 13.218], [6.789, 7.643, 18.177], [2.123, 5.941, 22.561], [10.23, 7.683, 24.578], [7.374, 2.44, 22.567], [9.99, 4.484, 16.124], [9.257, 4.185, 21.053], [2.784, 7.094, 15.007], [3.042, 2.342, 14.291], [9.008, 9.83, 13.202], [8.758, 0.692, 15.778], [10.26, 7.7, 16.021], [5.846, 5.063, 15.851], [5.471, 0.488, 17.141], [0.657, 9.147, 20.564], [1.49, 4.321, 16.958], [7.117, 1.117, 18.451], [8.822, 2.826, 14.89], [8.161, 6.126, 19.256], [8.099, 9.01, 17.763]]}, "structure_after_r2SCAN": {"cell_angstrom": [10.5, 10.5, 30.0], "elements": "O O O O Si O O Si Si Si O O Si O O O O Si Si O O O O O Si Si O Si O O O O O Si Si Si O Si Si Si Si O O O O O O Si O O O O O O O O O O Si Si Si O O Si O O Si O O O Si O O O O O Hf O O Hf O O O O Hf O O O O O O O Hf O Hf O Hf O O Hf O O Hf Hf Hf Hf O Hf Hf O O Hf O O Hf O O O O O O Hf Hf O Hf O O O O O Hf Hf Hf O O Hf O Hf O O Hf O O O O O O Pb Cs O Cs Pb Pb Pb Pb O Pb O O", "tags": "101101000001100010010001011001010111111110001101100101011110111010010001211112222122122111112211122211121112211212122121211121121212222212211222111111111111111", "positions_angstrom": [[2.562, 6.831, 10.314], [8.428, 9.501, 7.568], [1.229, 2.548, 9.766], [2.712, 4.361, 14.517], [6.46, 1.243, 6.092], [7.247, 6.58, 11.746], [7.334, 5.438, 5.809], [0.918, 10.482, 6.606], [5.293, 10.36, 8.337], [8.407, 6.592, 6.267], [3.147, 2.494, 6.175], [9.144, 5.034, 12.646], [6.519, 7.879, 11.12], [2.041, 4.934, 6.145], [6.105, 4.55, 8.059], [6.341, 0.931, 7.684], [5.188, 10.4, 9.928], [0.314, 2.493, 8.419], [7.405, 8.448, 8.264], [1.862, 10.053, 10.23], [0.814, 1.424, 7.329], [8.409, 8.034, 5.437], [5.873, 8.886, 7.875], [4.587, 5.093, 10.332], [0.693, 5.272, 7.013], [5.236, 10.393, 11.545], [5.634, 1.416, 12.052], [3.574, 0.929, 6.22], [9.287, 2.164, 8.812], [5.37, 2.75, 9.805], [3.861, 0.274, 7.696], [3.789, 10.041, 12.124], [2.281, 0.068, 5.708], [0.598, 9.467, 9.41], [2.61, 5.842, 13.864], [0.198, 5.111, 12.243], [6.736, 5.019, 13.798], [1.064, 6.62, 9.78], [9.07, 1.221, 10.104], [7.508, 5.097, 12.454], [2.176, 10.189, 11.854], [7.872, 6.982, 7.759], [10.147, 10.115, 5.658], [5.003, 0.852, 5.422], [6.338, 9.26, 12.024], [0.228, 7.983, 9.892], [0.218, 3.897, 7.678], [6.425, 2.401, 10.989], [1.984, 1.37, 12.072], [9.927, 5.966, 6.242], [1.153, 6.205, 8.241], [4.983, 7.543, 10.776], [7.592, 0.254, 5.432], [1.276, 9.364, 12.796], [3.555, 4.084, 8.186], [7.528, 1.311, 10.471], [3.625, 6.017, 12.585], [7.106, 3.768, 11.524], [0.903, 2.332, 11.35], [6.264, 4.364, 6.427], [3.91, 6.369, 11.045], [9.741, 10.294, 9.781], [0.272, 5.556, 10.689], [4.898, 4.13, 9.099], [9.886, 1.754, 11.416], [6.743, 2.852, 5.977], [3.355, 4.049, 6.56], [0.934, 3.658, 12.254], [0.94, 9.397, 7.81], [4.732, 4.597, 5.872], [8.635, 9.6, 5.959], [7.435, 8.376, 9.877], [4.609, 8.979, 22.52], [6.543, 7.483, 20.026], [7.74, 3.051, 16.083], [2.898, 6.412, 17.853], [9.949, 5.567, 20.299], [7.378, 0.232, 24.28], [2.08, 8.977, 22.314], [0.838, 1.979, 23.902], [7.377, 7.235, 24.292], [0.447, 10.005, 17.918], [7.377, 3.728, 24.286], [4.934, 3.733, 24.329], [9.017, 0.001, 17.495], [4.934, 7.227, 24.331], [4.613, 1.981, 22.515], [1.193, 6.423, 19.843], [5.775, 0.39, 20.36], [5.681, 3.063, 20.518], [3.206, 3.829, 20.522], [5.124, 8.786, 18.27], [6.082, 1.98, 23.909], [9.856, 8.978, 22.523], [2.111, 0.545, 17.523], [7.282, 3.382, 18.8], [7.227, 1.677, 19.998], [4.936, 0.231, 24.331], [7.329, 5.488, 22.331], [6.081, 8.979, 23.912], [1.863, 1.778, 15.998], [4.044, 1.338, 18.129], [10.408, 2.246, 19.873], [0.832, 5.48, 23.905], [3.913, 1.859, 20.076], [3.791, 7.667, 16.68], [9.548, 1.95, 18.159], [3.494, 7.229, 22.8], [6.077, 5.48, 23.912], [1.756, 1.718, 19.265], [10.591, 4.118, 18.898], [8.742, 7.231, 22.814], [5.628, 7.105, 16.382], [7.327, 8.981, 22.327], [6.593, 4.816, 20.128], [4.611, 5.481, 22.512], [10.19, 3.733, 24.333], [7.729, 5.688, 16.751], [2.131, 7.232, 24.278], [3.742, 7.414, 20.671], [9.858, 5.483, 22.519], [3.166, 5.75, 19.748], [5.224, 8.911, 20.31], [3.39, 0.047, 20.72], [3.497, 3.73, 22.797], [5.152, 5.477, 19.049], [3.033, 9.522, 16.682], [2.084, 1.982, 22.314], [9.329, 7.348, 20.795], [2.131, 3.726, 24.271], [8.732, 4.067, 17.527], [3.499, 0.23, 22.797], [8.745, 3.731, 22.812], [10.191, 0.231, 24.332], [9.86, 1.983, 22.519], [0.836, 8.977, 23.904], [9.023, 0.746, 20.508], [8.748, 0.23, 22.809], [2.131, 0.227, 24.268], [1.058, 6.028, 13.263], [6.935, 7.228, 17.999], [2.081, 5.486, 22.318], [10.188, 7.228, 24.336], [7.333, 1.985, 22.325], [10.303, 4.108, 16.152], [9.008, 3.675, 20.781], [2.909, 6.944, 14.991], [3.194, 2.231, 14.249], [9.125, 9.172, 13.238], [9.074, 0.36, 15.629], [10.547, 7.287, 16.171], [5.997, 4.636, 15.796], [5.558, 0.163, 16.915], [0.7, 8.712, 20.328], [1.75, 3.947, 17.076], [7.224, 0.658, 18.227], [9.342, 2.442, 14.757], [8.277, 5.675, 19.1], [8.227, 8.604, 17.546]]}, "run_times": ["melt and quench of 2 cells with the learned potential PET-MAD, 64 runs (159 atoms): 3,173 to 6,071 s each on 4 vCPUs (AMD EPYC).", "r²SCAN relaxation, 127 runs (159 atoms): 117 to 1,198 s each on 16 vCPUs (AMD EPYC, Intel Xeon).", "HSE06 single point, 4 runs (159 atoms): 474 to 796 s each on 16 vCPUs (AMD EPYC, Intel Xeon)."]}